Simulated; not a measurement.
{"material": "amorphous Al₀.₈Hf₀.₂O₁.₆ on monolayer WSe₂", "family": "amorphous insulators on monolayer channels", "design": {"channel": "WSe2", "host": "Al", "guest": "Hf", "share": 0.2, "nitrogen": 0}, "what": "one periodic stack of amorphous Al₀.₈Hf₀.₂O₁.₆ and monolayer WSe₂, with two interfaces", "formula": "Al44Hf11W12H8O92Se24", "method": "A stack is periodic, with one perfect trigonal prismatic sheet of 12 formula units between the two faces of a film of the insulator. The film was melted and quenched alone by the learned potential PET-MAD, with every mass set to 25 u, and four hydrogens on each face, which extra anions balance (two H₂O in an oxide). Restraints kept it within 21 Å, the anions apart, and each hydrogen on an anion near its face. That potential, with D3's dispersion, laid the sheet on the film and set the stack's height. Then r²SCAN+rVV10 relaxed its atoms for up to about eight steps at Γ, and r²SCAN at one other k-point lined up the sheet and the film's middle by the potentials at their atoms. The insulator's edges are medians over 6 cells of the glass alone, which PET-MAD quenched and r²SCAN relaxed. They are from PBE0 with 1/ε∞ of exact exchange, in one snapshot of PET-MAD's zero-point and 300 K vibrations. The sheet is cut from the 2H crystal, as r²SCAN+rVV10 relaxes that. Its edges are the free sheet's in HSE06, each moved as spin–orbit coupling moves r²SCAN's. The code is our DFT code, but for the crystal, the spin–orbit shifts and the glass's ε∞, which are VASP's.", "check_against_measurements": {"summary": "This method failed its check, against 20 barriers for holes by photoemission on MoS₂ and WS₂ of one or more layers. A change of insulator was 1.31 eV off (root mean square), where 0.5 was allowed and predicting no change gives 1.28. The values were 1.0 eV off, and the worst, one each of TiO₂ and ZnO, 2.5 eV. Three changes of channel on silica were 0.95 eV off, against 0.57. Six conduction edges by internal photoemission were from 0.4 eV too low to 1.4 eV too high. These figures are from before hydrogen was tethered to the anions in the melt. The channel's gap, which the barrier for electrons subtracts, is unchecked, as are the density, the permittivity and the bonds.", "properties": {}}, "caveats": ["The barriers rest on the dipoles of the film's faces, which the potential and the assumed amount of hydrogen set, and the standard errors leave that out. The potential feels no long-range field, and nothing keeps a film unpolarised. So a stack's barriers are for the film's middle, between faces whose own can differ by 2 eV. An insulator that is grown on a sheet may meet it quite differently, and its screening of the sheet's gap isn't included.", "A stack has a gap if r²SCAN gives it over 0.3 eV at its one k-point. The others are averaged in, and the mean is unsound if they are the majority.", "By our own rule, a cell is partly crystallised if its cations' strongest Bragg peak is over half a perfect crystal's. Glassy ones have 0.15 to 0.4 of it, and some lie between.", "The hybrid's gaps of these glasses can miss those of real films by about 2 eV either way. Silica's is 9.9 eV against a measured 8.9 (Afanas'ev and Stesmans, 2000).", "The quick quench leaves defects in some films, such as molecules of water, or silicon with under four anions."], "this_stack": {"electron_barrier_ev": 1.887, "hole_barrier_ev": 3.428, "r2scan_gap_at_one_k_point_ev": 2.279}, "mean_of_all_stacks": {"electron_barrier_ev": 1.613, "hole_barrier_ev": 3.702, "percent_with_a_gap": 100.0}, "partly_crystallised": false, "strongest_bragg_peak_of_the_cations": 0.263, "closest_pair_across_without_hydrogen": {"atoms": "Se–O", "angstrom": 2.98}, "hydrogens_on_no_anion": 0, "oxygens_with_two_or_more_hydrogens": 0, "quench_ps": 14.1, "structure_from_learned_potential": {"lattice_angstrom": [[11.424, 0.0, 0.0], [-5.712, 9.894, 0.0], [0.0, 0.0, 26.76]], "sites_fractional": [["W", 0.1629, 0.6691, 0.063], ["Se", 0.8305, 0.3363, 0.001], ["Se", 0.8297, 0.3353, 0.125], ["W", 0.3271, 0.0004, 0.064], ["Se", 0.9961, 0.6689, 0.0009], ["Se", 0.9965, 0.6693, 0.1255], ["W", 0.1626, 0.1687, 0.0632], ["Se", 0.8302, 0.8351, 0.0002], ["Se", 0.8282, 0.836, 0.1246], ["W", 0.329, 0.5017, 0.0624], ["Se", 0.9977, 0.1699, 0.0003], ["Se", 0.9952, 0.1684, 0.1249], ["W", 0.4966, 0.8363, 0.0621], ["Se", 0.1628, 0.5026, 0.0005], ["Se", 0.1638, 0.5027, 0.125], ["W", 0.4952, 0.3355, 0.0635], ["Se", 0.1628, 0.002, 0.001], ["Se", 0.1614, 0.002, 0.1258], ["W", 0.6632, 0.6686, 0.0622], ["Se", 0.3294, 0.3346, 0.0007], ["Se", 0.3291, 0.3362, 0.1254], ["W", 0.8303, 0.0028, 0.0619], ["Se", 0.4964, 0.6687, 0.0001], ["Se", 0.4965, 0.6694, 0.1236], ["W", 0.6634, 0.1693, 0.0626], ["Se", 0.3287, 0.8361, 0.0008], ["Se", 0.3309, 0.8348, 0.1252], ["W", 0.8301, 0.5025, 0.0631], ["Se", 0.4922, 0.1667, 0.0028], ["Se", 0.4965, 0.1683, 0.1254], ["W", 0.996, 0.8357, 0.0631], ["Se", 0.6626, 0.5002, 0.0008], ["Se", 0.663, 0.5029, 0.125], ["W", 0.9972, 0.3361, 0.0629], ["Se", 0.6632, 0.0033, 0.9998], ["Se", 0.6641, 0.0031, 0.1235], ["Hf", 0.8444, 0.4681, 0.4414], ["O", 0.1666, 0.5017, 0.8001], ["Al", 0.1025, 0.73, 0.4268], ["O", 0.7326, 0.5128, 0.3962], ["Hf", 0.0867, 0.2703, 0.5341], ["Hf", 0.003, 0.8143, 0.5149], ["Al", 0.3714, 0.4573, 0.676], ["O", 0.8599, 0.3252, 0.4112], ["O", 0.0896, 0.8855, 0.7534], ["Al", 0.1867, 0.3608, 0.7699], ["O", 0.5257, 0.2545, 0.3561], ["Al", 0.1482, 0.7307, 0.6112], ["O", 0.0035, 0.2803, 0.7694], ["O", 0.646, 0.6608, 0.445], ["Hf", 0.3834, 0.2548, 0.7648], ["Hf", 0.9644, 0.4466, 0.7886], ["Al", 0.8001, 0.6383, 0.8018], ["O", 0.2949, 0.0433, 0.316], ["Hf", 0.1867, 0.8354, 0.3186], ["O", 0.4092, 0.6772, 0.5446], ["O", 0.9339, 0.0156, 0.7331], ["O", 0.8306, 0.0781, 0.3851], ["O", 0.7276, 0.9429, 0.4817], ["O", 0.7395, 0.1189, 0.7468], ["O", 0.7161, 0.1663, 0.4838], ["O", 0.1033, 0.1648, 0.5963], ["Hf", 0.3939, 0.7666, 0.3728], ["O", 0.5512, 0.5618, 0.5251], ["O", 0.3291, 0.3209, 0.3434], ["O", 0.8133, 0.2914, 0.8272], ["O", 0.0669, 0.833, 0.3776], ["O", 0.9388, 0.6767, 0.4577], ["Al", 0.4497, 0.8351, 0.57], ["O", 0.4629, 0.3916, 0.4334], ["O", 0.5723, 0.2437, 0.7706], ["O", 0.2114, 0.4065, 0.7026], ["O", 0.9396, 0.2224, 0.6654], ["Al", 0.5085, 0.39, 0.3685], ["Al", 0.4649, 0.8957, 0.7972], ["O", 0.6376, 0.8831, 0.5736], ["O", 0.9241, 0.8008, 0.8225], ["O", 0.0154, 0.6019, 0.6532], ["Al", 0.6025, 0.2138, 0.5092], ["O", 0.6307, 0.239, 0.91], ["O", 0.8726, 0.1143, 0.5579], ["Al", 0.4746, 0.0939, 0.3386], ["O", 0.8554, 0.9465, 0.6393], ["O", 0.8653, 0.8626, 0.5428], ["Al", 0.2294, 0.4025, 0.3532], ["Al", 0.7476, 0.8287, 0.5932], ["O", 0.2312, 0.8489, 0.6656], ["O", 0.8653, 0.7369, 0.6911], ["O", 0.3488, 0.8186, 0.2998], ["O", 0.3376, 0.0897, 0.7307], ["O", 0.809, 0.8234, 0.3677], ["O", 0.1548, 0.9686, 0.8469], ["O", 0.4256, 0.1081, 0.4932], ["Hf", 0.0056, 0.0032, 0.8025], ["O", 0.0987, 0.3918, 0.5969], ["O", 0.7192, 0.4988, 0.8427], ["Al", 0.7131, 0.9135, 0.3585], ["Al", 0.277, 0.6651, 0.7801], ["O", 0.1122, 0.9947, 0.6604], ["Hf", 0.5414, 0.7602, 0.4809], ["O", 0.2363, 0.2546, 0.5074], ["O", 0.4021, 0.9733, 0.3901], ["O", 0.7086, 0.489, 0.6878], ["O", 0.1544, 0.9877, 0.5452], ["Al", 0.6836, 0.0325, 0.5309], ["Al", 0.2027, 0.9534, 0.7042], ["O", 0.0649, 0.5581, 0.446], ["Al", 0.7109, 0.654, 0.3872], ["O", 0.2679, 0.1326, 0.416], ["O", 0.063, 0.7613, 0.2635], ["O", 0.6744, 0.3912, 0.4892], ["O", 0.5696, 0.8037, 0.3142], ["O", 0.5782, 0.8453, 0.4048], ["O", 0.5571, 0.383, 0.6005], ["Hf", 0.641, 0.3072, 0.8424], ["O", 0.1875, 0.468, 0.5145], ["Al", 0.9373, 0.1175, 0.6182], ["Al", 0.6832, 0.6354, 0.6898], ["O", 0.27, 0.6679, 0.7159], ["O", 0.1949, 0.7155, 0.3749], ["Al", 0.2878, 0.2879, 0.4465], ["Al", 0.4945, 0.623, 0.3054], ["O", 0.075, 0.3068, 0.3256], ["Al", 0.9455, 0.9117, 0.6855], ["O", 0.4725, 0.9453, 0.7331], ["Al", 0.5168, 0.9036, 0.2749], ["Al", 0.1973, 0.5207, 0.4531], ["Al", 0.308, 0.986, 0.5385], ["O", 0.5785, 0.1922, 0.6705], ["O", 0.4832, 0.5938, 0.2425], ["O", 0.4548, 0.7283, 0.7925], ["O", 0.8732, 0.0501, 0.8287], ["O", 0.2368, 0.6345, 0.6206], ["O", 0.3554, 0.6672, 0.4408], ["O", 0.9341, 0.4285, 0.716], ["Hf", 0.0856, 0.4637, 0.6634], ["Al", 0.8899, 0.5756, 0.698], ["O", 0.5392, 0.8702, 0.2148], ["Al", 0.8331, 0.1751, 0.4379], ["Al", 0.9794, 0.9191, 0.3916], ["O", 0.9779, 0.9404, 0.4558], ["Al", 0.5018, 0.0821, 0.6189], ["O", 0.8234, 0.015, 0.3003], ["O", 0.51, 0.6103, 0.6999], ["O", 0.5785, 0.5601, 0.3425], ["O", 0.3749, 0.4443, 0.7806], ["Al", 0.5716, 0.3456, 0.661], ["O", 0.3567, 0.0914, 0.5992], ["Al", 0.9592, 0.1428, 0.3373], ["O", 0.0618, 0.0662, 0.3516], ["Al", 0.5374, 0.52, 0.587], ["O", 0.2817, 0.8128, 0.8066], ["O", 0.0443, 0.6362, 0.8377], ["Al", 0.3656, 0.8234, 0.6839], ["O", 0.373, 0.4821, 0.6108], ["O", 0.9685, 0.1734, 0.4728], ["O", 0.4308, 0.2538, 0.8418], ["O", 0.5921, 0.0244, 0.831], ["Al", 0.2428, 0.142, 0.3502], ["O", 0.0246, 0.7154, 0.5678], ["O", 0.5073, 0.9131, 0.5087], ["Al", 0.3302, 0.0241, 0.4384], ["O", 0.8995, 0.5872, 0.7653], ["Al", 0.5047, 0.613, 0.7669], ["Al", 0.8918, 0.9944, 0.4955], ["O", 0.3433, 0.5765, 0.3395], ["O", 0.4305, 0.3432, 0.694], ["Al", 0.1902, 0.0752, 0.6025], ["O", 0.1837, 0.196, 0.7841], ["O", 0.4775, 0.9174, 0.6335], ["O", 0.2008, 0.8739, 0.4684], ["Al", 0.5877, 0.126, 0.7302], ["O", 0.6654, 0.6665, 0.6214], ["Al", 0.2709, 0.5403, 0.5747], ["O", 0.6095, 0.1343, 0.5667], ["O", 0.5766, 0.0568, 0.3032], ["O", 0.2144, 0.3887, 0.4199], ["Al", 0.9015, 0.1573, 0.7251], ["O", 0.2926, 0.8414, 0.5665], ["Al", 0.101, 0.8103, 0.8116], ["Al", 0.7645, 0.1135, 0.8147], ["O", 0.6733, 0.6464, 0.766], ["Al", 0.5947, 0.4988, 0.4745], ["H", 0.8282, 0.9739, 0.2697], ["H", 0.5223, 0.7792, 0.2103], ["H", 0.4462, 0.5077, 0.2264], ["H", 0.0419, 0.7309, 0.2296], ["H", 0.2489, 0.0366, 0.8493], ["H", 0.103, 0.6412, 0.8646], ["H", 0.6084, 0.1476, 0.9167], ["H", 0.3984, 0.2927, 0.8662]]}, "structure_after_r2scan": {"lattice_angstrom": [[11.424, 0.0, 0.0], [-5.712, 9.894, 0.0], [0.0, 0.0, 26.76]], "sites_fractional": [["W", 0.0988, 0.7001, 0.0609], ["Se", 0.7663, 0.3679, 0.9987], ["Se", 0.7652, 0.3662, 0.1235], ["W", 0.2652, 0.0331, 0.0609], ["Se", 0.9321, 0.6998, 0.9985], ["Se", 0.9324, 0.7, 0.1235], ["W", 0.0983, 0.1995, 0.0608], ["Se", 0.7653, 0.8664, 0.9986], ["Se", 0.7652, 0.8659, 0.1235], ["W", 0.2651, 0.5325, 0.0604], ["Se", 0.9312, 0.1994, 0.9986], ["Se", 0.9321, 0.1997, 0.1235], ["W", 0.4317, 0.8658, 0.0612], ["Se", 0.098, 0.533, 0.9984], ["Se", 0.0991, 0.5331, 0.1231], ["W", 0.4315, 0.3659, 0.0606], ["Se", 0.0983, 0.0327, 0.9984], ["Se", 0.0986, 0.0332, 0.1233], ["W", 0.5984, 0.6997, 0.0609], ["Se", 0.2649, 0.3655, 0.9981], ["Se", 0.2653, 0.3663, 0.1231], ["W", 0.7654, 0.0327, 0.0613], ["Se", 0.4321, 0.6999, 0.9983], ["Se", 0.4304, 0.6981, 0.1229], ["W", 0.5991, 0.2006, 0.0605], ["Se", 0.2656, 0.8665, 0.9985], ["Se", 0.2655, 0.8666, 0.1236], ["W", 0.766, 0.5334, 0.0611], ["Se", 0.4317, 0.1994, 0.9982], ["Se", 0.4322, 0.1999, 0.1231], ["W", 0.9318, 0.8662, 0.061], ["Se", 0.5992, 0.5331, 0.9985], ["Se", 0.5982, 0.5326, 0.1231], ["W", 0.9317, 0.3664, 0.061], ["Se", 0.5985, 0.0317, 0.9994], ["Se", 0.5985, 0.0345, 0.1232], ["Hf", 0.8634, 0.4686, 0.4453], ["O", 0.1795, 0.4848, 0.8007], ["Al", 0.1226, 0.7324, 0.4286], ["O", 0.7398, 0.5166, 0.4063], ["Hf", 0.1071, 0.2677, 0.5358], ["Hf", 0.0145, 0.8113, 0.5164], ["Al", 0.3877, 0.4426, 0.6756], ["O", 0.8769, 0.3282, 0.4127], ["O", 0.1023, 0.8719, 0.7536], ["Al", 0.2001, 0.3453, 0.7704], ["O", 0.5466, 0.2604, 0.3543], ["Al", 0.1612, 0.7205, 0.6101], ["O", 0.0168, 0.2666, 0.769], ["O", 0.6487, 0.6623, 0.4437], ["Hf", 0.3958, 0.2395, 0.7651], ["Hf", 0.9771, 0.4312, 0.7896], ["Al", 0.8129, 0.6209, 0.8027], ["O", 0.3102, 0.0465, 0.3159], ["Hf", 0.2032, 0.8381, 0.3204], ["O", 0.4298, 0.67, 0.5438], ["O", 0.9472, 0.0008, 0.7332], ["O", 0.8479, 0.0808, 0.3867], ["O", 0.7434, 0.9425, 0.4825], ["O", 0.7525, 0.104, 0.7463], ["O", 0.7337, 0.1648, 0.4858], ["O", 0.1215, 0.1569, 0.597], ["Hf", 0.4105, 0.7677, 0.3721], ["O", 0.5844, 0.5544, 0.5255], ["O", 0.3433, 0.3207, 0.3432], ["O", 0.8248, 0.2747, 0.8271], ["O", 0.0882, 0.8401, 0.3805], ["O", 0.9582, 0.6793, 0.4579], ["Al", 0.4624, 0.8252, 0.5704], ["O", 0.4787, 0.3904, 0.4331], ["O", 0.5848, 0.227, 0.7706], ["O", 0.2289, 0.392, 0.703], ["O", 0.9551, 0.2096, 0.6655], ["Al", 0.5203, 0.3894, 0.368], ["Al", 0.4751, 0.8786, 0.7959], ["O", 0.6526, 0.8784, 0.5749], ["O", 0.9368, 0.7841, 0.823], ["O", 0.0306, 0.5895, 0.6517], ["Al", 0.619, 0.2111, 0.5118], ["O", 0.6228, 0.2052, 0.9084], ["O", 0.8919, 0.1041, 0.5579], ["Al", 0.4905, 0.0979, 0.3374], ["O", 0.87, 0.9342, 0.6392], ["O", 0.8749, 0.8538, 0.5433], ["Al", 0.2455, 0.4042, 0.3532], ["Al", 0.7574, 0.8169, 0.5938], ["O", 0.2415, 0.8343, 0.6654], ["O", 0.8806, 0.7239, 0.6913], ["O", 0.3641, 0.8198, 0.2995], ["O", 0.3501, 0.0753, 0.7307], ["O", 0.8248, 0.8263, 0.37], ["O", 0.1671, 0.952, 0.8472], ["O", 0.4433, 0.1061, 0.4938], ["Hf", 0.0182, 0.987, 0.8027], ["O", 0.1239, 0.3899, 0.5991], ["O", 0.7325, 0.4798, 0.8428], ["Al", 0.7292, 0.9179, 0.3592], ["Al", 0.2867, 0.6477, 0.7803], ["O", 0.1266, 0.9831, 0.6604], ["Hf", 0.5569, 0.7625, 0.4795], ["O", 0.2562, 0.2542, 0.5079], ["O", 0.4186, 0.9773, 0.389], ["O", 0.7246, 0.476, 0.6884], ["O", 0.1695, 0.981, 0.5455], ["Al", 0.6974, 0.0279, 0.5324], ["Al", 0.2152, 0.9393, 0.7043], ["O", 0.0844, 0.5603, 0.4487], ["Al", 0.723, 0.6571, 0.3882], ["O", 0.285, 0.1341, 0.4161], ["O", 0.0711, 0.762, 0.2684], ["O", 0.6946, 0.3863, 0.4913], ["O", 0.5846, 0.8047, 0.3153], ["O", 0.5935, 0.8553, 0.405], ["O", 0.5748, 0.3689, 0.6014], ["Hf", 0.6504, 0.287, 0.8425], ["O", 0.2053, 0.4652, 0.5157], ["Al", 0.9545, 0.1054, 0.6186], ["Al", 0.6988, 0.6224, 0.6906], ["O", 0.2722, 0.6471, 0.7158], ["O", 0.2119, 0.7172, 0.3759], ["Al", 0.305, 0.2888, 0.447], ["Al", 0.5131, 0.6249, 0.305], ["O", 0.0904, 0.309, 0.3261], ["Al", 0.9596, 0.8984, 0.6854], ["O", 0.4823, 0.9264, 0.7317], ["Al", 0.5326, 0.9047, 0.2743], ["Al", 0.2155, 0.5207, 0.4547], ["Al", 0.32, 0.9719, 0.5356], ["O", 0.5925, 0.178, 0.6713], ["O", 0.5099, 0.6033, 0.242], ["O", 0.4651, 0.7115, 0.7912], ["O", 0.8855, 0.0345, 0.8282], ["O", 0.264, 0.6344, 0.6224], ["O", 0.3709, 0.6679, 0.4402], ["O", 0.9527, 0.4197, 0.7163], ["Hf", 0.1082, 0.4599, 0.666], ["Al", 0.9069, 0.5631, 0.698], ["O", 0.5723, 0.8778, 0.2155], ["Al", 0.851, 0.1776, 0.4395], ["Al", 0.9958, 0.9218, 0.3939], ["O", 0.9942, 0.9435, 0.4581], ["Al", 0.5154, 0.0708, 0.6192], ["O", 0.838, 0.0178, 0.3019], ["O", 0.5241, 0.595, 0.7004], ["O", 0.5967, 0.5602, 0.3422], ["O", 0.3887, 0.4285, 0.7809], ["Al", 0.588, 0.3318, 0.6621], ["O", 0.371, 0.0781, 0.599], ["Al", 0.9746, 0.1456, 0.3384], ["O", 0.076, 0.0682, 0.3534], ["Al", 0.5588, 0.5072, 0.5864], ["O", 0.2925, 0.7965, 0.8056], ["O", 0.0577, 0.6199, 0.8381], ["Al", 0.3724, 0.8017, 0.6814], ["O", 0.3938, 0.472, 0.6102], ["O", 0.9869, 0.1777, 0.4742], ["O", 0.4404, 0.2344, 0.8417], ["O", 0.6023, 0.0092, 0.829], ["Al", 0.2556, 0.1419, 0.3506], ["O", 0.0366, 0.7075, 0.5674], ["O", 0.5206, 0.9108, 0.5104], ["Al", 0.3497, 0.0279, 0.4381], ["O", 0.915, 0.5745, 0.7656], ["Al", 0.5184, 0.597, 0.7673], ["Al", 0.9067, 0.9957, 0.4986], ["O", 0.3614, 0.5769, 0.339], ["O", 0.446, 0.3287, 0.694], ["Al", 0.208, 0.0663, 0.6031], ["O", 0.196, 0.1805, 0.7844], ["O", 0.4881, 0.9053, 0.6331], ["O", 0.2249, 0.8767, 0.4698], ["Al", 0.5985, 0.1078, 0.7304], ["O", 0.6804, 0.6551, 0.6223], ["Al", 0.2934, 0.5349, 0.5759], ["O", 0.6279, 0.1289, 0.5684], ["O", 0.5902, 0.0582, 0.3019], ["O", 0.2328, 0.3903, 0.4202], ["Al", 0.9153, 0.143, 0.725], ["O", 0.3027, 0.8277, 0.5653], ["Al", 0.1126, 0.7943, 0.8117], ["Al", 0.7761, 0.0973, 0.8145], ["O", 0.6875, 0.6316, 0.7665], ["Al", 0.6196, 0.4993, 0.4709], ["H", 0.8305, 0.9862, 0.2682], ["H", 0.5565, 0.7868, 0.2117], ["H", 0.4897, 0.5234, 0.2237], ["H", 0.0298, 0.7059, 0.2399], ["H", 0.2612, 0.0199, 0.8505], ["H", 0.1138, 0.6246, 0.8659], ["H", 0.5859, 0.1093, 0.9124], ["H", 0.4042, 0.266, 0.8674]]}, "definitions": "The barrier for holes is the channel's valence edge less the insulator's, and that for electrons is the insulator's conduction edge less the channel's. By our own rule, the glass's valence edge passes over one filled level for every 20 anions, which in oxides usually puts it 0.2 to 0.7 eV under the highest, and with nitrogen can put it further. Its conduction edge passes over up to as many empty levels that are spread over fewer than ten atoms.", "run_times": ["r²SCAN and HSE06 on the channel in our DFT code, 2 runs (3 to 12 atoms): 24 to 45 s each on 16 vCPUs (AMD EPYC, Intel Xeon).", "melt, quench and vibrations of the glass with PET-MAD, 6 runs (117 atoms): 940 to 1,363 s each on 4 vCPUs (Intel Xeon).", "r²SCAN relaxation of the glass in our DFT code, 6 runs (117 atoms): 84 to 136 s each on 16 vCPUs (AMD EPYC).", "levels of the glass in our DFT code, once with HSE06 and twice with dielectric-dependent PBE0, 6 runs (117 atoms): 218 to 411 s each on 16 vCPUs (AMD EPYC).", "melt and quench of the film with PET-MAD, 16 runs (155 atoms): 2,540 to 5,944 s each on 4 vCPUs (AMD EPYC).", "relaxation of the sheet on the film with PET-MAD and D3, 16 runs (191 atoms): 163 to 2,633 s each on 4 vCPUs (AMD EPYC, Intel Xeon).", "r²SCAN+rVV10 relaxation of the stack in our DFT code, 16 runs (191 atoms): 76 to 162 s each on 16 vCPUs (AMD EPYC, Intel Xeon)."]}